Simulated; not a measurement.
{"formula": "RhAg8", "space_group": "I4/mmm", "property": "orbital make-up of the electronic states", "method": {"name": "r²SCAN, with Löwdin's projections of the states", "program": "our DFT code", "known_error": "In our tests on 61 crystals, our DFT code and VASP agreed within 0.05 eV on a centre and 1 point on a share nine times in ten, but another choice of orbitals often changes a share by 10 to 60% of itself, and typically moves a centre by 0.1 eV, or by 0.3 for an early metal's d and 0.7 for a metal's p."}, "notes": ["Our DFT code projects the states on free atoms' orbitals, made orthogonal by Löwdin's method, and our own script averages over energy, so counts and shares are approximate.", "A shell's centre is the mean energy of the middle 80% of its filled states, over all its element's atoms, and its marks are the means around their 10% and 90% points. Its count includes its share of the bonds, so a formally empty shell has one too.", "Energies are from the Fermi level, and states are counted down to −12 eV. A shell may have gaps between its marks, so its centre is a mean and needn't be a level. Weight in a distant band can pull a mark far out, and the centre too.", "Densities of states are of both spins, and are converged to about 5%, except beside narrow peaks and in dips. Those at the Fermi level are averaged over about 0.1 eV, so beside a steep edge they take in its tail."], "caution": "Some of these results are doubtful; see the notes after them.", "structure": {"cell": {"a": 8.584, "c": 4.109}, "sites": [["Rh", "2a", 0, 0, 0], ["Ag", "8h", 0.3358, 0.3358, 0], ["Ag", "8i", 0.3305, 0, 0]], "relaxed_in": "r²SCAN", "starting_structure": "a calculated one from the Alexandria database"}, "values": {"filled_shells": {"Rh 4d": {"electrons_per_atom": 8.7, "centre_eV": -1.12, "lower_mark_eV": -4.0, "upper_mark_eV": -0.4}, "Ag 4d": {"electrons_per_atom": 9.9, "centre_eV": -4.58, "lower_mark_eV": -6.0, "upper_mark_eV": -3.2}}, "states_at_the_fermi_level_per_eV_per_atom": 0.35, "mean_states_per_eV_per_atom_in_ranges_from_the_fermi_level": {"−1.5 to 0 eV": 0.74, "−0.3 to 0 eV": 0.41, "0 to 0.3 eV": 0.32, "0 to 1.5 eV": 0.27}, "shares_at_the_fermi_level_percent": {"Rh 4d": 32, "Ag 4d": 13, "the rest": 54}, "states_at_the_fermi_level_per_eV_per_atom_of_its_element": {"Rh 4d": 1.02, "Ag 4d": 0.052}}, "ground_state": {"method": "r²SCAN", "program": "our DFT code", "energy_above_hull_meV_per_atom": 76, "magnetic_order": "none"}, "notes_on_the_results": {"notes": ["Within 1.5 eV of the Fermi level the density of states, per eV and atom and averaged over about 0.1 eV, is highest (1.44) at −0.75 eV. It stays above half of that from −1.08 to −0.38 eV. Within 1.5 eV of the Fermi level it is lowest (0.21) at +0.70 eV.", "The rest of the states lies in shells that aren't named, such as most elements' outer s, or in no orbital, as between the atoms. At the Fermi level it is so large that the named shells are a poor description. Most metals' empty p shells aren't projected on, so their neighbours' counts and shares take in part of that weight."]}, "run_times": {"this_property": ["Our DFT code, r²SCAN single point with density of states (9 atoms, 10×10×10 k-mesh, 18×18×18 k-mesh for the density of states): 26 s on 16 vCPUs (AMD EPYC)."]}}